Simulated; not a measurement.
{"formula": "YRu2GeP", "space_group": "I4mm", "property": "optical response and colour of a metal", "method": {"name": "r²SCAN", "program": "dft", "known_error": "In our tests on 21 metals, its reflectance near 633 nm missed the measured one by 4 percentage points in the median, but by 19 to 28 in copper, TiN and AuAl₂, and in an earlier test by 38 in VN."}, "notes": ["The spectrum is that of independent particles, without local fields or spin–orbit coupling. The free electrons' damping isn't calculated, but taken as 0.1 eV. The transitions between bands are smeared by 0.1 eV, and their lifetimes, which would smooth peaks and dips, are left out.", "A reflectance is a flat surface's at normal incidence, and the colour is that of its mirror reflection in daylight. They and ε are means over polarisations. The film is free-standing and has that mean ε, and the sunlight is AM1.5G. The sphere is far smaller than the wavelength, and a value for a range is a mean over photon energy.", "The lowest plasmon is taken as the first energy at which ε₁ rises through zero with an ε₂ under 2, or under 5 if that zero is sharp. The strongest peak of energy loss can lie far higher. Over 8 eV ε₁ often grazes zero, so the plasmon can be many eV wide, and another zero could have counted. Its energy hasn't been tested against measurement."], "structure": {"cell": {"a": 4.126, "c": 9.725}, "sites": [["Y", "2a", 0, 0, 0], ["Ru", "4b", 0, 0.5, 0.2408], ["Ge", "2a", 0, 0, 0.3755], ["P", "2a", 0, 0, 0.6332]], "relaxed_in": "r²SCAN", "starting_structure": "a calculated one from the Open Quantum Materials Database"}, "values": {"unscreened_plasma_energy_of_free_electrons_eV": 4.68, "least_unscreened_plasma_energy_over_polarisations_eV": 3.94, "polarisation_of_plasmon_and_onset": "along c", "lowest_plasmon_eV": 19.67, "interband_onset_eV": null, "reflectance_percent": {"450 nm": 38, "550 nm": 44, "633 nm": 44, "650 nm": 44}, "permittivity_at_633_nm": {"ε1": 6.9, "ε2": 13}, "interband_ε2": {"0.5 eV": 16, "0.75 eV": 24, "1 eV": 25, "1.25 eV": 11, "1.5 eV": 9.9, "2 eV": 13, "3 eV": 11, "5 eV": 9.9}, "colour_CIELAB": {"L*": 72, "a*": 0, "b*": 6, "C*": 6}, "sunlight_absorbed_by_an_opaque_piece_percent": 50, "daylight_through_a_10_nm_film_percent": 30, "width_of_hyperbolic_range_eV": 0.0, "absorption_of_a_small_sphere_in_water_um2_per_um3": {"400 to 700 nm": 16, "700 to 1350 nm": 7.5}, "mean_interband_ε2_from_800_to_2500_nm": 18}, "ground_state": {"method": "r²SCAN", "program": "dft", "energy_above_hull_meV_per_atom": 0, "magnetic_order": "none"}, "notes_on_the_results": {"notes": ["The free electrons' plasma energy is 4.68 eV (3.9 across c and 5.9 along c). The plasmon is given for light polarised along c, where the crystal conducts best. That polarisation's ε₁ first rises through zero at 2.22 eV, but with an ε₂ of 6.2 that is too damped to count as a plasmon. The lowest zero that is sharp, or has little loss, is the plasmon at 19.67 eV.", "Up to 8 eV, the mean ε₂ of the transitions between bands has local peaks of 27 at 0.9 eV, 16 at 2.2 eV and 14 at 4.2 eV. For light polarised along c, the ε₂ of the transitions between bands is already over 1 at 0.3 eV, the lowest energy that is looked at, so no onset is given. A clear window, in which it stays under 1 just above the plasmon, is looked for only where the plasmon lies under 5 eV.", "At 633 nm, by axis, ε is 11 + 16i across c and −1.7 + 7.6i along c.", "The absorption of a small sphere of it in water has no strong, clear peak between 0.5 and 5 eV, but rises to 44 μm² per μm³ by 5 eV. The sphere's plasmon needs ε₁ near −3.5 and a small ε₂.", "From 1.18 eV to 2.21 eV, ε₁ is negative for one polarisation and positive for another, and that is the widest of several such stretches. But to count as hyperbolic it has to be larger in size than ε₂ in both, and no such range is 0.05 eV wide. Within that stretch it comes nearest at 1.56 eV, where ε is 11 + 13i across c and −7.0 + 7.5i along c."]}, "run_times": {"this_property": ["r²SCAN single point with independent-particle optics (5 atoms, 864 k-points, 41 empty bands, k·p interpolation between the k-points): 8.9 min on 4 vCPUs (AMD EPYC)."]}}